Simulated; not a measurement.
{"formula": "Ga3Al2P3S3", "space_group": "Pmm2", "property": "point defect", "of": {"defect": "Al on Ga's site", "site": ["Ga", "2h", 0.5, 0.1678, 0.492]}, "method": {"name": "r²SCAN supercell at one k-point, searched from several starting structures in PBEsol, corrected for its size, and set against HSE06's band edges", "program": "VASP 6.6.1, with our DFT code for the band edges and the permittivity, and pydefect 0.10.1 for the correction"}, "notes": ["An electron that might trap itself beside it wasn't sought. Only the nearest neighbours are listed, so longer bonds may be left out. HSE06 often makes so wide a gap too narrow, by a few tenths of an eV or, in the widest, by over 2 eV, so levels may lie further from one edge or both than is given, and one just inside the true gap may be missed. The edges' error also passes into the formation energies of charged states, and of those with a shallow or localised carrier.", "The remaining notes are on the crystal's structure and ground state.", "The gap in r²SCAN is typically 20 to 30% too narrow, by our tests."], "caution": "Some of these results are doubtful; see the notes after them.", "values": {"host_band_gap_eV": 2.67, "stable_charges": [0], "transition_levels": [], "formation_energy_with_fermi_level_at_valence_band_top_eV": {"0": -0.14}, "formation_energy_with_fermi_level_in_mid_gap_eV": -0.14, "growth_for_these_energies": {"favours_the_defect": "most", "chemical_potentials_from_elements_at_0_K_eV": {"Al": -0.44, "Ga": 0.0}, "in_equilibrium_with": ["the phases into which the crystal would decompose, in its place", "solid GaP from the Materials Project", "solid AlP from the Materials Project"]}, "opposite_growth": {"chemical_potentials_from_elements_at_0_K_eV": {"Al": -1.57, "Ga": -0.53}, "in_equilibrium_with": ["the phases into which the crystal would decompose, in its place", "solid Al₂S₃ from the Materials Project", "solid GaAlS₃ (structure by analogy)"], "adds_to_formation_energy_eV": 0.6}}, "structure": {"cell": {"a": 3.784, "b": 11.364, "c": 5.423}, "sites": [["Ga", "1a", 0, 0, 0], ["Ga", "2h", 0.5, 0.1678, 0.492], ["Al", "2g", 0, 0.344, 0.9824], ["P", "1c", 0.5, 0, 0.7445], ["P", "2g", 0, 0.1737, 0.2393], ["S", "1b", 0, 0.5, 0.2175], ["S", "2h", 0.5, 0.3362, 0.7348]], "relaxed_in": "r²SCAN", "starting_structure": "a calculated one, made by putting other elements into a structure from the Materials Project or the Crystallography Open Database and relaxing it with the learned potential PET-OMat"}, "ground_state": {"method": "r²SCAN", "program": "our DFT code", "energy_above_hull_meV_per_atom": 37, "magnetic_order": "none"}, "notes_on_the_results": {"notes": ["Its formation energy is below zero at every Fermi level, so either the crystal takes up this defect in bulk, or a competing phase that would limit it isn't listed.", "Charges from +2 to −2 were calculated, in a supercell of 66 atoms whose images lie 10.8 Å apart. There, at one mean-value k-point, away from Γ, VASP relaxed 17 defect structures with PBEsol, and then, with r²SCAN, the best at each charge that the defect held. A relaxation stops, often at its first step in the second functional, once it is predicted to gain under 4 meV more in the first or 8 meV in the second, and that gain is counted. One that runs out of steps may have up to 50 meV left. The size correction (after Kumagai and Oba) uses a static permittivity of 8.6 to 10.1 by axis. Of two sites it is on the one that is lowest at a charge of 0, by 0.13 eV in PBEsol. Its other charges were started only there, and on another site its levels may differ.", "Aligned by the mean electrostatic potential, HSE06's valence-band top lies 0.35 eV below r²SCAN's, and its conduction-band bottom 0.11 eV above r²SCAN's, whose gap is 2.21 eV with the supercell's settings. Unless it is said below, a deep level stays put while those edges move, so its depth changes by that edge's shift.", "The defect is neutral at every Fermi level, with no level in the gap.", "At a charge of 0, it has 1 S at 2.27 Å and 3 P at 2.34 Å, where Ga had 1 S at 2.32 Å and 3 P at 2.34 Å.", "These energies put the crystal 37 meV per atom above its competing phases of other formulas, so it is taken as level with them, which narrows the chemical potentials' range or fixes them.", "With the Fermi level at the valence-band top, the formation energy is 6.32 eV at a charge of −2. By these runs that charge is never stable, and in a larger cell the defect may not keep it."], "on_the_method": {"known_error": "This sort of defect wasn't checked systematically, but donors' levels deeper than 0.1 eV were 0.4 eV from measured ones on average, and anion vacancies' 0.6 eV; formation energies were 0.5 eV off for Schottky and Frenkel pairs, nearly all in halides, and a like calculation of neutral oxygen vacancies was 0.8 eV off."}}, "run_times": {"this_property": ["Our DFT code, r²SCAN single point (11 atoms, 40 k-points): 10 s on 4 vCPUs (Intel Xeon).", "Our DFT code, HSE06 single point with band energies (11 atoms, 36 k-points, bands at 4 k-points): 73 s on 16 vCPUs (Intel Xeon).", "Our DFT code, r²SCAN single point with band energies (11 atoms, 96 k-points, bands at 4 k-points): 18 s on 4 vCPUs (Intel Xeon).", "Our DFT code, r²SCAN DFPT Γ-point phonons, permittivity and Born charges with their ground state (11 atoms, 64 k-points, further k-points of its own for the field's response): 59 s on 16 vCPUs (Intel Xeon).", "pydefect, finite-size charge corrections, 14 runs: 2 to 3 s each on 4 vCPUs (AMD EPYC), summing to 29 s.", "Its runs, timed or not, include those on the perfect crystal, and any on an element, but not those behind its hull of competing phases."]}}